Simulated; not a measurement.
{"molecule": "MoCpH(CO)3", "what": "How tricarbonyl(cyclopentadienyl)hydridomolybdenum ionises, takes up an electron and breaks into ions, in the gas", "formula": "C8H6MoO3", "ligands": {"Cp": "cyclopentadienyl", "CO": "carbonyl"}, "about": "Each species is calculated as one molecule in vacuum, in its lowest form found. Molecules are chosen to fill series, and some have never been made.", "series": ["The ions of MoCp(CO)3X, in the gas", "The ions of MoCpH(CO)ₙ, in the gas", "Ions by the loss of Cp from MoCp(CO)3X, in the gas", "Ions by the loss of Cp from MoCpH(CO)ₙ, in the gas", "Ions by the loss of X from MoCp(CO)3X, in the gas", "Ions by the loss of H from MoCpH(CO)ₙ, in the gas", "Ions by the loss of CO from MoCp(CO)3X, in the gas", "Ions by the loss of CO from MoCpH(CO)ₙ, in the gas"], "method": {"program": "PySCF 2.15.1, with density fitting. Our own code converges most of its orbitals, by direct minimisation, moves the atoms, and does some of its sums in a faster order.", "structures": "Relaxed in ωB97X-D3(BJ) and def2-TZVP (def2-SVP on C and H past 12 atoms), with core potentials beyond Kr, and with diffuse s and p functions for an anion. Differences of its forces gave the harmonic vibrations. Hirshfeld's charges and spins rest on spherical, spin-restricted Hartree–Fock atoms in their ground configurations, with fractional fillings.", "search": "A neutral's shapes, conformers and spins were searched with the learned potential OrbMol-v2, and then with DFT. Each ion was relaxed in its likely spins, first in def2-SVP, from the neutral's structure, from forms that the potential proposed and, with up to 8 atoms, from stretched and bent ones. It's the lowest form that any start reached, even if its bonds changed. Other isomers weren't searched for, and may lie lower. For MoCpH(CO)3⁻, a low form with other bonds that the search had passed over was then tried in ωB97M-V. Whatever its spin, such a further form is given only if, with the shared terms, it's over 0.05 eV below the first in ωB97M-V, and below it in another functional too.", "energies": "Differences of single points on those structures, with all electrons and scalar relativity (X2C), in x2c-TZVPPall with diffuse s, p and d functions (on H, x2c-TZVPall with a diffuse s). Each electronic state is the lowest found in ωB97X-D3(BJ), and the other methods start from it. Open shells are unrestricted, and so is a singlet where that was found to lower it. The main method is ωB97M-V, whose VV10 term is added after convergence, and B2GP-PLYP is a double hybrid. Each species has the spin that is lowest in ωB97M-V, unless all three other functionals put another lower. PBE0, and r²SCAN more so, tend to spread a hole or an extra electron too widely, which makes such ions too stable. An anion counts only if it holds its electron, in ωB97M-V and at its own structure, since the energy of one that doesn't depends on the basis.", "shared_terms": "Every method's value includes the same spin–orbit shift, from two-component X2C with Boettger's screening, in a split-valence basis, with 30% exact and 70% non-collinear Slater exchange, whose spin part is scaled where a transition metal's spin would otherwise change. In tests that scaling itself lowered a state by up to 0.14 eV (2% of an ionisation energy), and which states had it isn't recorded. The shift can also miss much of a degenerate level's lowering, which matters most in small radicals of heavy metals. Adiabatic values and thresholds are for 0 K, with the same unscaled zero-point energies. Vertical ones have none. An affinity is positive where the anion lies below the neutral.", "neutrals_whose_search_was_refined_in_PBE0-D3(BJ)_in_dft": ["MoCpH(CO)3", "MoH(CO)3", "Cp", "MoCp(CO)3", "MoCpH(CO)2", "CO"]}, "checks_against_measurements": ["On 24 measured vertical ionisation energies of transition metals' compounds (d⁰ and d¹⁰ halides and oxides, metallocenes and two carbonyls), ωB97M-V is off by a mean of 0.22 eV (2.3%), which passes the limit of 5% that was set beforehand, as do its trends. It had no case like this one, so this counts as unchecked.", "On 23 measured adiabatic ionisation energies of transition metals' compounds (small oxides, carbonyls, Cp compounds and three monofluorides), ωB97M-V is off by a mean of 0.22 eV (2.9%), which passes the limit of 5% that was set beforehand, as do its trends. It had no case like this one, so this counts as unchecked.", "On 36 measured adiabatic electron affinities of transition metals' compounds (mostly oxides and carbonyls, with only two halides), ωB97M-V is off by a mean of 0.20 eV (9.8%), which passes the limit of 12% that was set beforehand, as do its trends. It had no case like this one, so this counts as unchecked.", "On 14 measured vertical detachment energies (two thirds of them of metal halides' closed-shell anions), ωB97M-V is off by a mean of 0.13 eV (2.7%), but that is too few to judge. It gave no value for 1 more. Its mean signed error is -2.0%, and its largest is 0.22 eV. Its differences between related molecules are 17% off, and 5 of the 5 that are clearly not zero have the right sign. The other methods' mean errors are PBE0-D3(BJ) 11.1% on 14, r²SCAN-D4 15.0% on 14, B2GP-PLYP-D3(BJ) 5.4% on 14, CCSD(T) 1.2% on 14.", "On 16 measured thresholds of dissociative ionisation (of halomethanes, three hydrides and three carbonyls), ωB97M-V is off by a mean of 0.25 eV (2.1%), which passes the limit of 3% that was set beforehand, as do its trends. It had no case like this one, so this counts as unchecked.", "Vertical affinities and the other thresholds have no check of their own."], "check_of_the_search": "120 of these molecules, of up to 25 atoms, were drawn at random and calculated again from other starts, with twice the search. Of 63 main-group ones, 59 kept their ionisation energies and adiabatic affinity within 0.05 eV (about 0.5% of an ionisation energy), and in 1 a value changed by over 0.2 eV or only one search found the ion. Of 57 with a transition metal, 54 kept their ionisation energies and adiabatic affinity within 0.05 eV (about 0.5% of an ionisation energy), and in none a value changed by over 0.2 eV or only one search found the ion.", "check_in_a_second_code": "Psi4 1.11 repeated ωB97M-V's single points for 56 small molecules drawn at random, from its own first guess and with no search for the electronic state. Of 99 adiabatic ionisation energies and affinities, 88 agree within 0.02 eV (about 0.2% of an ionisation energy, or 1% of an affinity), and 9 differ by over 0.1 eV. In 8 of those Psi4's total energies are the higher, as they would be if it stopped in a higher state. The median difference is 0.3 meV. ", "doubts": ["Some of these results are doubtful; see the notes after them."], "ionisation": {"vertical_ionisation_energy": {"eV": {"ωB97M-V": 7.88, "PBE0-D3(BJ)": 8.0, "r²SCAN-D4": 8.06, "B2GP-PLYP-D3(BJ)": 8.09}, "agreement": "They agree on its sign, and span 0.21 eV (3% of ωB97M-V's).", "of_which_eV": {"spin–orbit": 0.0}}, "adiabatic_ionisation_energy": {"eV": {"ωB97M-V": 7.43, "PBE0-D3(BJ)": 7.68, "r²SCAN-D4": 7.78, "B2GP-PLYP-D3(BJ)": 7.75}, "agreement": "They agree on its sign, and span 0.35 eV (5% of ωB97M-V's).", "of_which_eV": {"zero-point": -0.02, "spin–orbit": 0.0}}, "the_ion's_relaxation_from_the_neutral's_structure_in_ωB97M-V_eV": -0.44, "the_orbital_that_is_emptied_in_ωB97M-V": {"percent_on": {"Mo 4d": 64, "O 2p": 18, "C 2p": 14}, "rms_radius_Å": 1.8, "without_that_electron_it_is_a": "doublet"}}, "attachment": {"adiabatic_electron_affinity": {"eV": {"ωB97M-V": 0.3, "PBE0-D3(BJ)": 0.48, "r²SCAN-D4": 0.67}, "of_which_eV": {"zero-point": 0.1, "spin–orbit": 0.0}}, "anion's_vertical_detachment_energy": {"eV": {"ωB97M-V": 1.02, "PBE0-D3(BJ)": 1.21, "r²SCAN-D4": 1.27, "B2GP-PLYP-D3(BJ)": 1.08}, "agreement": "They agree on its sign, and span 0.25 eV (25% of ωB97M-V's).", "of_which_eV": {"spin–orbit": 0.0}}, "the_extra_electron's_orbital_in_the_relaxed_anion_in_ωB97M-V": {"percent_on": {"C 2p": 42, "Mo 4d": 24, "O 2p": 17, "H 1s": 7, "C 2s": 5, "beyond the free atoms' filled and partly filled shells": 6}, "rms_radius_Å": 2.3, "without_that_electron_it_is_a": "singlet"}, "notes": ["At the neutral's structure, MoCpH(CO)3⁻ isn't bound in these calculations, so no vertical affinity is given.", "With its dipole of 3.7 D in ωB97M-V, the neutral may hold an electron very weakly at its own structure, farther out than these bases reach."]}, "breaking": {"a_threshold_is": "The least energy that an electron has to bring, for two parts at rest in their lowest forms. An ion can appear later than that, since no barrier or rate of breaking is calculated, and attachment happens only at the molecule's resonances, which aren't calculated either. A negative threshold means that the step gives out energy. To break a bond into neutrals or an ion pair, an electron usually has to excite the molecule first, which can take several eV more than the energy given. Only the breaks that are listed were calculated, and another, such as one within a ligand or the loss of H2 or HX, may need less.", "breaks": [{"parts": [{"species": "MoH(CO)3", "name": "tricarbonylhydridomolybdenum", "spins": {"MoH(CO)3": "doublet", "MoH(CO)3⁺": "singlet", "MoH(CO)3⁻": "singlet"}, "in_ωB97M-V_eV": {"adiabatic ionisation energy": 7.09, "adiabatic electron affinity": 2.77}}, {"species": "Cp", "name": "cyclopentadienyl radical", "spins": {"Cp": "doublet", "Cp⁺": "triplet", "Cp⁻": "singlet"}, "in_ωB97M-V_eV": {"adiabatic ionisation energy": 8.32, "adiabatic electron affinity": 1.78}}], "thresholds": [{"bond dissociation energy at 0 K": "MoCpH(CO)3 → MoH(CO)3 + Cp", "eV": {"ωB97M-V": 5.03, "PBE0-D3(BJ)": 4.94, "r²SCAN-D4": 4.76, "B2GP-PLYP-D3(BJ)": 5.35}, "agreement": "They agree on its sign, and span 0.59 eV (12% of ωB97M-V's).", "of_which_eV": {"zero-point": -0.27, "spin–orbit": 0.0}}, {"dissociative ionisation": "e⁻ + MoCpH(CO)3 → MoH(CO)3⁺ + Cp + 2 e⁻", "eV": {"ωB97M-V": 12.13, "PBE0-D3(BJ)": 12.17, "r²SCAN-D4": 12.14, "B2GP-PLYP-D3(BJ)": 12.59}, "agreement": "They agree on its sign, and span 0.46 eV (4% of ωB97M-V's).", "of_which_eV": {"zero-point": -0.18, "spin–orbit": 0.0}, "dissociation_energy_of_MoCpH(CO)3⁺_into_these_in_ωB97M-V_eV": 4.7}, {"dissociative ionisation": "e⁻ + MoCpH(CO)3 → MoH(CO)3 + Cp⁺ + 2 e⁻", "eV": {"ωB97M-V": 13.35, "PBE0-D3(BJ)": 13.19, "r²SCAN-D4": 12.96, "B2GP-PLYP-D3(BJ)": 13.54}, "agreement": "They agree on its sign, and span 0.58 eV (4% of ωB97M-V's).", "of_which_eV": {"zero-point": -0.19, "spin–orbit": 0.0}, "dissociation_energy_of_MoCpH(CO)3⁺_into_these_in_ωB97M-V_eV": 5.93}, {"dissociative attachment": "e⁻ + MoCpH(CO)3 → MoH(CO)3⁻ + Cp", "eV": {"ωB97M-V": 2.26, "PBE0-D3(BJ)": 1.99, "r²SCAN-D4": 1.75, "B2GP-PLYP-D3(BJ)": 2.13}, "agreement": "They agree on its sign, and span 0.51 eV (23% of ωB97M-V's).", "of_which_eV": {"zero-point": -0.29, "spin–orbit": 0.0}, "dissociation_energy_of_MoCpH(CO)3⁻_into_these_in_ωB97M-V_eV": 2.57}, {"dissociative attachment": "e⁻ + MoCpH(CO)3 → MoH(CO)3 + Cp⁻", "eV": {"ωB97M-V": 3.25, "PBE0-D3(BJ)": 3.21, "r²SCAN-D4": 3.07, "B2GP-PLYP-D3(BJ)": 3.52}, "agreement": "They agree on its sign, and span 0.45 eV (14% of ωB97M-V's).", "of_which_eV": {"zero-point": -0.27, "spin–orbit": 0.0}, "dissociation_energy_of_MoCpH(CO)3⁻_into_these_in_ωB97M-V_eV": 3.56}, {"ion pair": "e⁻ + MoCpH(CO)3 → MoH(CO)3⁺ + Cp⁻ + e⁻", "eV": {"ωB97M-V": 10.35, "PBE0-D3(BJ)": 10.44, "r²SCAN-D4": 10.45, "B2GP-PLYP-D3(BJ)": 10.75}, "agreement": "They agree on its sign, and span 0.40 eV (4% of ωB97M-V's).", "of_which_eV": {"zero-point": -0.18, "spin–orbit": 0.0}}]}, {"parts": [{"species": "MoCp(CO)3", "name": "tricarbonyl(cyclopentadienyl)molybdenum", "spins": {"MoCp(CO)3": "doublet", "MoCp(CO)3⁺": "singlet", "MoCp(CO)3⁻": "singlet"}, "in_ωB97M-V_eV": {"adiabatic ionisation energy": 7.14, "adiabatic electron affinity": 2.32}}, {"species": "H", "name": "hydrogen atom", "spins": {"H": "doublet", "H⁺": "singlet", "H⁻": "singlet"}, "in_ωB97M-V_eV": {"adiabatic ionisation energy": 13.45, "adiabatic electron affinity": 0.76}}], "thresholds": [{"bond dissociation energy at 0 K": "MoCpH(CO)3 → MoCp(CO)3 + H", "eV": {"ωB97M-V": 2.84, "PBE0-D3(BJ)": 2.77, "r²SCAN-D4": 2.79, "B2GP-PLYP-D3(BJ)": 2.81}, "agreement": "They agree on its sign, and span 0.07 eV (2% of ωB97M-V's).", "of_which_eV": {"zero-point": -0.23, "spin–orbit": 0.0}}, {"dissociative ionisation": "e⁻ + MoCpH(CO)3 → MoCp(CO)3⁺ + H + 2 e⁻", "eV": {"ωB97M-V": 9.98, "PBE0-D3(BJ)": 10.13, "r²SCAN-D4": 10.25, "B2GP-PLYP-D3(BJ)": 10.15}, "agreement": "They agree on its sign, and span 0.27 eV (3% of ωB97M-V's).", "of_which_eV": {"zero-point": -0.21, "spin–orbit": -0.01}, "dissociation_energy_of_MoCpH(CO)3⁺_into_these_in_ωB97M-V_eV": 2.56}, {"dissociative ionisation": "e⁻ + MoCpH(CO)3 → MoCp(CO)3 + H⁺ + 2 e⁻", "eV": {"ωB97M-V": 16.3, "PBE0-D3(BJ)": 16.41, "r²SCAN-D4": 16.39, "B2GP-PLYP-D3(BJ)": 16.39}, "agreement": "They agree on its sign, and span 0.11 eV (1% of ωB97M-V's).", "of_which_eV": {"zero-point": -0.23, "spin–orbit": 0.0}, "dissociation_energy_of_MoCpH(CO)3⁺_into_these_in_ωB97M-V_eV": 8.87}, {"dissociative attachment": "e⁻ + MoCpH(CO)3 → MoCp(CO)3⁻ + H", "eV": {"ωB97M-V": 0.52, "PBE0-D3(BJ)": 0.28, "r²SCAN-D4": 0.18, "B2GP-PLYP-D3(BJ)": 0.1}, "agreement": "They agree on its sign, and span 0.42 eV (81% of ωB97M-V's).", "of_which_eV": {"zero-point": -0.25, "spin–orbit": 0.0}, "dissociation_energy_of_MoCpH(CO)3⁻_into_these_in_ωB97M-V_eV": 0.83}, {"dissociative attachment": "e⁻ + MoCpH(CO)3 → MoCp(CO)3 + H⁻", "eV": {"ωB97M-V": 2.08, "PBE0-D3(BJ)": 2.19, "r²SCAN-D4": 2.11, "B2GP-PLYP-D3(BJ)": 2.3}, "agreement": "They agree on its sign, and span 0.22 eV (11% of ωB97M-V's).", "of_which_eV": {"zero-point": -0.23, "spin–orbit": 0.0}, "dissociation_energy_of_MoCpH(CO)3⁻_into_these_in_ωB97M-V_eV": 2.39}, {"ion pair": "e⁻ + MoCpH(CO)3 → MoCp(CO)3⁺ + H⁻ + e⁻", "eV": {"ωB97M-V": 9.22, "PBE0-D3(BJ)": 9.55, "r²SCAN-D4": 9.58, "B2GP-PLYP-D3(BJ)": 9.65}, "agreement": "They agree on its sign, and span 0.43 eV (5% of ωB97M-V's).", "of_which_eV": {"zero-point": -0.21, "spin–orbit": -0.01}}]}, {"parts": [{"species": "MoCpH(CO)2", "name": "dicarbonyl(cyclopentadienyl)hydridomolybdenum", "spins": {"MoCpH(CO)2": "singlet", "MoCpH(CO)2⁺": "doublet", "MoCpH(CO)2⁻": "doublet"}, "in_ωB97M-V_eV": {"adiabatic ionisation energy": 7.05, "adiabatic electron affinity": 1.77}}, {"species": "CO", "name": "carbon monoxide", "spins": {"CO": "singlet", "CO⁺": "doublet"}, "in_ωB97M-V_eV": {"adiabatic ionisation energy": 14.21}, "notes": ["No form of CO⁻ was found that holds its electron and lies less than 1 eV above CO, in ωB97X-D3(BJ) and without zero-point energy."]}], "thresholds": [{"bond dissociation energy at 0 K": "MoCpH(CO)3 → MoCpH(CO)2 + CO", "eV": {"ωB97M-V": 2.05, "PBE0-D3(BJ)": 2.36, "r²SCAN-D4": 2.4, "B2GP-PLYP-D3(BJ)": 2.35}, "agreement": "They agree on its sign, and span 0.35 eV (17% of ωB97M-V's).", "of_which_eV": {"zero-point": -0.1, "spin–orbit": 0.0}}, {"dissociative ionisation": "e⁻ + MoCpH(CO)3 → MoCpH(CO)2⁺ + CO + 2 e⁻", "eV": {"ωB97M-V": 9.1, "PBE0-D3(BJ)": 9.54, "r²SCAN-D4": 9.69, "B2GP-PLYP-D3(BJ)": 9.62}, "agreement": "They agree on its sign, and span 0.59 eV (6% of ωB97M-V's).", "of_which_eV": {"zero-point": -0.1, "spin–orbit": 0.0}, "dissociation_energy_of_MoCpH(CO)3⁺_into_these_in_ωB97M-V_eV": 1.67}, {"dissociative ionisation": "e⁻ + MoCpH(CO)3 → MoCpH(CO)2 + CO⁺ + 2 e⁻", "eV": {"ωB97M-V": 16.27, "PBE0-D3(BJ)": 16.33, "r²SCAN-D4": 16.24, "B2GP-PLYP-D3(BJ)": 16.37}, "agreement": "They agree on its sign, and span 0.13 eV (1% of ωB97M-V's).", "of_which_eV": {"zero-point": -0.1, "spin–orbit": 0.0}, "dissociation_energy_of_MoCpH(CO)3⁺_into_these_in_ωB97M-V_eV": 8.84}, {"dissociative attachment": "e⁻ + MoCpH(CO)3 → MoCpH(CO)2⁻ + CO", "eV": {"ωB97M-V": 0.28, "PBE0-D3(BJ)": 0.53, "r²SCAN-D4": 0.46, "B2GP-PLYP-D3(BJ)": 0.42}, "agreement": "They agree on its sign, and span 0.25 eV (89% of ωB97M-V's).", "of_which_eV": {"zero-point": -0.21, "spin–orbit": 0.0}, "dissociation_energy_of_MoCpH(CO)3⁻_into_these_in_ωB97M-V_eV": 0.58}, {"ion pair": "e⁻ + MoCpH(CO)3 → MoCpH(CO)2⁻ + CO⁺ + e⁻", "eV": {"ωB97M-V": 14.49, "PBE0-D3(BJ)": 14.51, "r²SCAN-D4": 14.3, "B2GP-PLYP-D3(BJ)": 14.44}, "agreement": "They agree on its sign, and span 0.21 eV (1% of ωB97M-V's).", "of_which_eV": {"zero-point": -0.2, "spin–orbit": 0.0}}]}], "notes": ["In ωB97M-V the lowest dissociative ionisation here is e⁻ + MoCpH(CO)3 → MoCpH(CO)2⁺ + CO + 2 e⁻, at 9.10 eV. It's the lowest in the other methods too.", "In ωB97M-V the lowest dissociative attachment here is e⁻ + MoCpH(CO)3 → MoCpH(CO)2⁻ + CO, at 0.28 eV. Another is lower in PBE0-D3(BJ), r²SCAN-D4 and B2GP-PLYP-D3(BJ)."]}, "structures": [{"species": "MoCpH(CO)3", "spin": "singlet", "in_ωB97X-D3(BJ)": {"parts": [{"part": "Mo", "count": 1, "Hirshfeld_charge_e": 0.3}, {"part": "Cp", "count": 1, "distances_Å": {"Mo–C": [2.314, 2.315, 2.34, 2.343, 2.358]}, "Hirshfeld_charge_e": 0.01}, {"part": "H", "count": 1, "distances_Å": {"Mo–H": 1.7}, "Hirshfeld_charge_e": -0.06}, {"part": "CO", "count": 2, "distances_Å": {"Mo–C": 1.98}, "Hirshfeld_charge_e": -0.09}, {"part": "CO", "count": 1, "distances_Å": {"Mo–C": 1.991}, "Hirshfeld_charge_e": -0.08}], "angles_degrees": {"C–Mo–C": [81, 82, 105], "C–Mo–Cp": [121, 125, 126], "C–Mo–H": [66, 124], "Cp–Mo–H": [115]}, "zero_point_energy_eV": 3.229, "atoms_Å": "Mo 0.000 0.000 0.000; C 1.536 1.379 1.045; C 0.918 0.565 2.049; C 1.280 -0.789 1.797; C 2.116 -0.815 0.646; C 2.274 0.521 0.181; H 1.485 2.465 0.977; H 0.310 0.920 2.880; H 0.980 -1.654 2.387; H 2.558 -1.704 0.198; H 2.868 0.831 -0.678; H 0.018 -1.313 -1.080; C -0.121 0.514 -1.908; O -0.143 0.797 -3.020; C -1.512 1.288 0.141; O -2.381 2.032 0.226; C -1.469 -1.300 0.271; O -2.287 -2.086 0.444"}}, {"species": "MoCpH(CO)3⁺", "spin": "doublet", "⟨S²⟩_in_ωB97M-V": 0.76, "starts_relaxed": {"by the learned potential": 30, "by DFT": 2}, "in_ωB97X-D3(BJ)": {"parts": [{"part": "Mo", "count": 1, "Hirshfeld_charge_e": 0.43, "Hirshfeld_spin": 0.7}, {"part": "Cp", "count": 1, "distances_Å": {"Mo–C": [2.274, 2.276, 2.304, 2.307, 2.327]}, "Hirshfeld_charge_e": 0.31, "Hirshfeld_spin": 0.03}, {"part": "H", "count": 1, "distances_Å": {"Mo–H": 1.697}, "Hirshfeld_charge_e": -0.06, "Hirshfeld_spin": 0.01}, {"part": "CO", "count": 1, "distances_Å": {"Mo–C": 2.079}, "Hirshfeld_charge_e": 0.09, "Hirshfeld_spin": 0.07}, {"part": "CO", "count": 2, "distances_Å": {"Mo–C": 2.073}, "Hirshfeld_charge_e": 0.11, "Hirshfeld_spin": 0.1}], "angles_degrees": {"C–Mo–C": [88, 121], "C–Mo–Cp": [116, 117], "C–Mo–H": [71, 136], "Cp–Mo–H": [108]}, "zero_point_energy_eV": 3.214, "atoms_Å": "Mo 0.000 0.000 0.000; C 1.332 -0.236 1.869; C 1.805 -1.163 0.896; C 0.753 -2.086 0.627; C -0.375 -1.730 1.427; C -0.013 -0.577 2.201; H 1.909 0.584 2.297; H 2.801 -1.178 0.454; H 0.810 -2.930 -0.061; H -1.319 -2.272 1.478; H -0.632 -0.081 2.949; H 1.263 0.313 -1.089; C -2.001 0.541 0.160; O -3.091 0.816 0.278; C -0.449 -0.885 -1.820; O -0.629 -1.409 -2.804; C 0.490 2.013 0.101; O 0.828 3.087 0.176"}}, {"species": "MoCpH(CO)3⁻", "spin": "doublet", "⟨S²⟩_in_ωB97M-V": 0.76, "spins_relaxed": ["doublet", "quartet"], "starts_relaxed": {"by the learned potential": 34, "by DFT": 5}, "in_ωB97X-D3(BJ)": {"parts": [{"part": "Mo", "count": 1, "Hirshfeld_charge_e": 0.29, "Hirshfeld_spin": 0.23}, {"part": "Cp", "count": 1, "distances_Å": {"Mo–C": [2.439, 2.441, 2.447, 2.448, 2.467]}, "Hirshfeld_charge_e": -0.36, "Hirshfeld_spin": 0.16}, {"part": "H", "count": 1, "distances_Å": {"Mo–H": 1.74}, "Hirshfeld_charge_e": -0.12, "Hirshfeld_spin": 0.06}, {"part": "CO", "count": 2, "distances_Å": {"Mo–C": 1.938}, "Hirshfeld_charge_e": -0.24, "Hirshfeld_spin": 0.04}, {"part": "CO", "count": 1, "distances_Å": {"Mo–C": 2.041}, "Hirshfeld_charge_e": -0.34, "Hirshfeld_spin": 0.47}], "angles_degrees": {"C–Mo–C": [81, 94], "C–Mo–Cp": [114, 132], "C–Mo–H": [74, 142], "Cp–Mo–H": [104]}, "zero_point_energy_eV": 3.126, "atoms_Å": "Mo 0.000 0.000 0.000; C 1.705 1.334 1.139; C 1.089 0.522 2.129; C 1.383 -0.839 1.828; C 2.211 -0.860 0.675; C 2.382 0.476 0.225; H 1.636 2.419 1.068; H 0.464 0.876 2.948; H 1.053 -1.710 2.396; H 2.581 -1.753 0.173; H 2.951 0.789 -0.650; H 0.268 -1.398 -1.000; C -0.371 0.558 -1.819; O -0.575 0.891 -2.915; C -1.364 1.470 0.381; O -2.384 2.047 0.234; C -1.598 -1.087 0.147; O -2.549 -1.751 0.242"}}], "notes_on_the_results": {"doubts": ["ωB97M-V lies 0.45 eV outside the other functionals' range for e⁻ + MoCpH(CO)3 → MoCpH(CO)2⁺ + CO + 2 e⁻ (and over 0.3 eV for 1 more threshold), so the main value is unsure. In smaller compounds of transition metals where it did so, CCSD(T) usually lay towards the others.", "The triplet of MoCpH(CO)2 lies too close to its singlet to be sure of its spin."]}, "run_times": ["ωB97X-D3(BJ) relaxations of a neutral species, with its vibrations, and its single points in four functionals and with spin–orbit coupling, and its ions at that structure, its Hartree–Fock orbitals and its dipole in small fields, in PySCF, 2 runs (17 to 18 atoms): 1,885 to 2,734 s each on 16 vCPUs (AMD EPYC).", "search over the ions' shapes, conformers and spins, with the learned potential OrbMol-v2, 5 runs (8 to 18 atoms): 28 to 275 s each on 4 vCPUs (AMD EPYC).", "ωB97X-D3(BJ) relaxations of a cation, with its vibrations, and its single points in four functionals and with spin–orbit coupling, in PySCF, 2 runs (17 to 18 atoms): 1,859 to 1,964 s each on 16 vCPUs (AMD EPYC, Intel Xeon).", "ωB97X-D3(BJ) relaxations of an anion, with its vibrations, and its single points in four functionals and with spin–orbit coupling, in PySCF, 2 runs (17 to 18 atoms): 1,820 to 5,219 s each on 16 vCPUs (AMD EPYC, Intel Xeon).", "ωB97X-D3(BJ) relaxations of an anion, with its vibrations, and its single points in four functionals and with spin–orbit coupling, in PySCF, 3 runs (8 to 18 atoms): 1,039 to 2,563 s each on 8 vCPUs (AMD EPYC, Intel Xeon).", "ωB97X-D3(BJ) relaxations of a neutral species, with its vibrations, and its single points in four functionals and with spin–orbit coupling, and its ions at that structure, its Hartree–Fock orbitals and its dipole in small fields, in PySCF, 2 runs (8 to 16 atoms): 1,374 to 2,426 s each on 8 vCPUs (AMD EPYC).", "ωB97X-D3(BJ) relaxations of a cation, with its vibrations, and its single points in four functionals and with spin–orbit coupling, in PySCF, 2 runs (8 to 16 atoms): 1,828 to 2,966 s each on 8 vCPUs (AMD EPYC, Intel Xeon).", "ωB97X-D3(BJ) relaxations of a neutral species, with its vibrations, and its single points in four functionals and with spin–orbit coupling, and its ions at that structure, its Hartree–Fock orbitals and its dipole in small fields, in PySCF, 3 runs (1 to 10 atoms): 6 to 519 s each on 4 vCPUs (AMD EPYC).", "ωB97X-D3(BJ) relaxations of a cation, with its vibrations, and its single points in four functionals and with spin–orbit coupling, in PySCF, 3 runs (1 to 10 atoms): 4 to 537 s each on 4 vCPUs (AMD EPYC).", "ωB97X-D3(BJ) relaxations of an anion, with its vibrations, and its single points in four functionals and with spin–orbit coupling, in PySCF, 2 runs (1 to 10 atoms): 4 to 441 s each on 4 vCPUs (AMD EPYC).", "ωB97X-D3(BJ) relaxations of an anion, in PySCF (2 atoms): 14 s on 4 vCPUs (AMD EPYC)."]}